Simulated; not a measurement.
{"formula": "Ni4PtZn3", "space_group": "Pmma", "property": "electric field gradients and quadrupole couplings", "method": {"name": "r²SCAN", "program": "our DFT code", "known_error": "These runs use our DFT code's usual PAW data, as the ground state did."}, "notes": ["The gradients are for atoms at rest. Vzz is the tensor's principal value of largest size. A coupling is the size of eQVzz/h, for the isotope's tabulated quadrupole moment Q (Stone, IAEA, INDC(NDS)-0833, 2021). A site's number counts its element's sites in the structure's order.", "Spin–orbit coupling is left out, which can move the gradients at and beside Pt. In our tests it moved some heavy elements' by next to nothing, and Bi's in Bi₂Se₃ by over half.", "We haven't compared a gradient at Pt with measurement, so the known error doesn't cover it.", "The gradients are those of the magnetic state, whose order, uneven filling of the orbitals or slight distortion can give a site a gradient or an asymmetry that the structure's symmetry forbids. Where it makes a site's atoms differ, the largest is given. An NQR line leaves out the hyperfine field of that order, which would split it."], "caution": "Some of these results are doubtful; see the notes after them.", "structure": {"cell": {"a": 8.354, "b": 5.279, "c": 4.355}, "sites": [["Ni", "4g", 0, 0.2581, 0], ["Ni", "4k", 0.25, 0.2531, 0.3534], ["Pt", "2c", 0, 0, 0.5], ["Zn", "2d", 0, 0.5, 0.5], ["Zn", "2e", 0.25, 0, 0.8677], ["Zn", "2f", 0.25, 0.5, 0.8713]], "relaxed_in": "r²SCAN", "starting_structure": "a calculated one from the Alexandria database"}, "values": {"sites": {"Ni1": {"Vzz_1e21_V_per_m2": 0.89, "asymmetry": 0.31, "isotope": "61Ni", "quadrupole_coupling_size_MHz": 3.47, "highest_NQR_line_MHz": 1.76}, "Ni2": {"Vzz_1e21_V_per_m2": -0.21, "asymmetry": 0.66, "isotope": "61Ni", "quadrupole_coupling_size_MHz": 0.824, "highest_NQR_line_MHz": 0.441}, "Pt": {"Vzz_1e21_V_per_m2": 3.78, "asymmetry": 0.41, "Vzz_axis": "towards a neighbouring Zn"}, "Zn1": {"Vzz_1e21_V_per_m2": 2.89, "asymmetry": 0.48, "isotope": "67Zn", "quadrupole_coupling_size_MHz": 8.53, "highest_NQR_line_MHz": 2.46}, "Zn2": {"Vzz_1e21_V_per_m2": 2.17, "asymmetry": 0.27, "isotope": "67Zn", "quadrupole_coupling_size_MHz": 6.41, "highest_NQR_line_MHz": 1.9}, "Zn3": {"Vzz_1e21_V_per_m2": 1.56, "asymmetry": 0.12, "isotope": "67Zn", "quadrupole_coupling_size_MHz": 4.6, "highest_NQR_line_MHz": 1.38}}}, "ground_state": {"method": "r²SCAN", "program": "our DFT code", "energy_above_hull_meV_per_atom": 72, "magnetic_order": "ferromagnetic", "kind_of_order_is_decided_in_this_method": false}, "notes_on_the_results": {"notes": ["By Löwdin's projections in our DFT code, Pt's d orbitals hold 9.18 electrons, and dxy + dx²−y² − (dxz + dyz)/2 − dz² is 0.00, with z along the axis of Vzz. These counts move charge from anions to cations, so they compare only between sites with like neighbours, and to about 0.03 electron. A positive imbalance makes Vzz more positive, but uneven p orbitals, which aren't counted, often outweigh it.", "The gradient at Pt is what is left of large parts that cancel.", "The gradient at Ni1 and Ni2 is less sure than the known error says. In our repeats of gradients over 0.3 × 10²¹ V/m² that passed our other checks, our DFT code's and VASP's sizes differed by over a quarter at 17 of 48 sites of Ni, against 4% of the sites of most other elements.", "At Ni1, Ni2, Zn1, Zn2 and Zn3, a coarser mesh of k-points may change the gradient by up to a quarter, or by 0.04 × 10²¹ V/m² where it is small.", "The remaining notes are on the crystal's structure and ground state.", "The magnetic order is undecided, since the lowest states are too close to rank with confidence. DFT often gives a metal weak moments that the real one lacks, so this one's may not be real."]}, "run_times": {"this_property": ["Our DFT code, r²SCAN single point with electric field gradients (16 atoms, 990 k-points, spin-polarised): 1.8 min on 16 vCPUs (Intel Xeon).", "Our DFT code, r²SCAN single point with electric field gradients on a coarser k-mesh as a check (16 atoms, 448 k-points, spin-polarised): 51 s on 16 vCPUs (Intel Xeon).", "Our DFT code, r²SCAN single point (16 atoms, 448 k-points, spin-polarised): 3.1 min on 16 vCPUs (Intel Xeon).", "Together these used 91 vCPU-minutes."]}}